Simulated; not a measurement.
{"formula": "CsRbZn2As2", "space_group": "P-3m1", "property": "relaxed structure and formation energy", "method": {"name": "r²SCAN+rVV10", "program": "dft"}, "notes": ["A learned potential took the relaxation's first steps, and DFT finished it. No distortion of lower symmetry was looked for, except any that an order of spins or orbitals brings, so the crystal may be unstable against one.", "The hull is built from a list of measured and predicted phases of these elements, in the same method. Most of those were relaxed by a learned potential and then loosely by DFT, which in a few left the potential's cell as it was.", "The formation energy is relative to bcc Cs, bcc Rb, hcp Zn and grey As.", "Our list of phases has no other structure of this formula, so none was compared."], "caution": "Some of these results are doubtful; see the notes after them.", "structure": {"cell": {"a": 4.22, "c": 11.251}, "sites": [["Cs", "1a", 0, 0, 0], ["Rb", "1b", 0, 0, 0.5], ["Zn", "2d", "1/3", "2/3", 0.26], ["As", "2d", "1/3", "2/3", 0.7407]], "relaxed_in": "r²SCAN+rVV10", "before_relaxation": {"source": "a calculated one from the Alexandria database", "space_group": "P-3m1", "cell": {"a": 4.306, "c": 11.469}, "sites": [["Cs", "1a", 0, 0, 0], ["Rb", "1b", 0, 0, 0.5], ["Zn", "2d", "1/3", "2/3", 0.2593], ["As", "2d", "1/3", "2/3", 0.7415]]}}, "values": {"formation_energy_eV_per_atom": -0.57, "energy_above_hull_meV_per_atom": 2, "cohesive_energy_eV_per_atom": 2.42, "band_gap_eV": 0.77, "gap_is_direct": true, "least_direct_gap_eV": 0.77, "density_g_per_cm3": 4.77, "volume_Å3_per_atom": 28.92, "magnetic_order": "none", "dimensions_of_bonding": 3, "is_polar": false, "nearest_neighbours_Å": {"Zn–As": 2.44, "Rb–Zn": 3.64, "Cs–As": 3.8}, "neighbours": {"Cs": "6 As at 3.80 Å and 6 Zn at 3.81 Å", "Rb": "6 Zn at 3.64 Å, 6 As at 3.64 Å and 6 Rb at 4.22 Å", "Zn": "3 As at 2.44 Å and 3 Rb at 3.64 Å [ZnAs₃ trigonal plane]", "As": "3 Zn at 2.44 Å, 3 Rb at 3.64 Å and 3 Cs at 3.80 Å [AsZn₃Rb₃Cs₃ tricapped trigonal prism]"}, "lowest_mixture_of_other_formulas": [{"formula": "CsZnAs", "space_group": "P-6m2", "share_of_atoms": 0.5, "formation_energy_eV_per_atom": -0.576, "structure_is_by_analogy": true}, {"formula": "RbZnAs", "space_group": "P6_3/mmc", "share_of_atoms": 0.5, "formation_energy_eV_per_atom": -0.569, "structure_is_by_analogy": true}], "energy_above_that_mixture_meV_per_atom": 2}, "notes_on_the_results": {"notes": ["Through its 3 As, Zn shares corners with 6 Zn (Zn–As–Zn 120°). That count leaves out Cs and Rb.", "No moments survive from a start with parallel spins.", "The band gap is direct, at Γ.", "At its size, the gap in r²SCAN+rVV10 is typically 20 to 40% too narrow, by our tests, and can be under half the real one."], "on_the_method": {"known_error": "On compounds with a large volume per atom in our tests, it missed measured formation enthalpies by 0.06 eV per atom and volumes by 1.7% on average. Its competing phases and elements may have used any of our builds. Put on one zero, their energies agreed within 0.13 meV per atom in nine of ten, but about one magnetic run in fifty ended in another state."}}, "run_times": {"relaxation_and_ground_state": ["The learned potential PET-MAD, first guess at the structure, which DFT may not use (6 atoms): 10 s on 4 vCPUs (AMD EPYC).", "r²SCAN+rVV10 single point, 3 runs (6 atoms): from 4 s (54 k-points, spin-polarised) to 6 s (288 k-points) on 4 vCPUs (AMD EPYC), summing to 15 s.", "r²SCAN+rVV10 relaxation (6 atoms, 144 k-points, 5 steps): 7 s on 4 vCPUs (AMD EPYC).", "r²SCAN+rVV10 single point with band energies, 2 runs (6 atoms, 144 k-points): 5 s (bands at 4 k-points) and 11 s (bands at 122 k-points) on 4 vCPUs (AMD EPYC).", "Together these used 3.2 vCPU-minutes."]}}